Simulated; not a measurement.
{"formula": "RbLaW2O8", "space_group": "C2/m", "property": "point defect", "of": {"defect": "Rb vacancy"}, "method": {"name": "r²SCAN supercell at one k-point, searched from several starting structures in PBEsol, corrected for its size, and set against HSE06's band edges", "program": "VASP 6.6.1, with our DFT code for the band edges and the permittivity, and pydefect 0.10.1 for the correction"}, "notes": ["Charges from +1 to −1 were calculated, in a supercell of 96 atoms whose images lie 10.9 Å apart. There, at one mean-value k-point, away from Γ, VASP relaxed eight defect structures with PBEsol, and then, with r²SCAN, the best at each charge that the defect held. A relaxation stops, often at its first step in the second functional, once it is predicted to gain under 4 meV more in the first or 8 meV in the second, and that gain is counted. One that runs out of steps may have up to 50 meV left. The size correction (after Kumagai and Oba) uses a static permittivity of 12.3 to 14.2 by axis.", "The band edges are HSE06's, by our DFT code, 5.2 eV apart. Aligned by the mean electrostatic potential, HSE06's valence-band top lies 0.72 eV below r²SCAN's, and its conduction-band bottom 0.46 eV above r²SCAN's, whose gap is 4.01 eV with the supercell's settings. These values leave out spin–orbit coupling, which narrows the ground state's gap by 0.08 eV. Unless it is said below, a deep level stays put while those edges move, so its depth changes by that edge's shift.", "The remaining notes are on the crystal's structure and ground state.", "In a wide-gap oxide of Ti, V, Nb, Ta, Mo or W, the gap in r²SCAN is typically 0 to 15% below the measured edge of absorption, by our tests."], "caution": "Some of these results are doubtful; see the notes after them.", "structure": {"cell": {"a": 10.39, "b": 10.941, "c": 7.682, "beta": 126.03}, "sites": [["Rb", "4i", 0.1853, 0, 0.5322], ["La", "4g", 0, 0.1973, 0], ["W", "4h", 0, 0.3369, 0.5], ["W", "4i", 0.3024, 0, 0.0672], ["O", "4i", 0.0836, 0, 0.9084], ["O", "4i", 0.4859, 0, 0.6547], ["O", "8j", 0.0438, 0.2389, 0.3571], ["O", "8j", 0.1667, 0.3745, 0.0519], ["O", "8j", 0.2154, 0.3743, 0.7307]], "relaxed_in": "r²SCAN", "starting_structure": "a measured one from the Crystallography Open Database"}, "values": {"stable_charges": null, "transition_levels": null, "formation_energy_with_fermi_level_at_valence_band_top_eV": null, "formation_energy_with_fermi_level_in_mid_gap_eV": null}, "ground_state": {"method": "r²SCAN", "program": "our DFT code", "energy_above_hull_meV_per_atom": 0, "magnetic_order": "none"}, "notes_on_the_results": {"notes": ["The defect's levels aren't settled, since at a charge of +1 a run didn't finish or didn't settle.", "The study goes on without counting those runs of the defect, so none of the numbers below is settled. As the Fermi level rises through the gap, the defect's charge goes from +1 to 0, then −1. (+1/0) isn't settled: it comes out 0.38 eV above the valence-band top and 4.82 eV below the conduction-band bottom, but would move towards the trapped hole's level by as much as that one is too deep. The crossing (+1/−1) doesn't depend on that, and lies 0.74 eV above the valence-band top. (0/−1) lies 1.11 eV above the valence-band top and 4.09 eV below the conduction-band bottom: its hole traps itself on a single O (one with 3 W neighbours). That comes from the closed shell's own orbital, counted from the band edge, which avoids the self-interaction that spreads such a carrier. This level moves with that edge, so HSE06's shift is no part of its depth. A missing state could only deepen the acceptor level.", "At a charge of −1, its 8 nearest O (at first 2.68 to 3.08 Å away) move by under 0.05 Å on average. At a charge of +1, its 8 nearest O (at first 2.68 to 3.08 Å away) move by up to 0.1 Å outwards and 0.5 Å inwards, and two O have formed a bond of 1.51 Å. At a charge of 0 the defect has the trapped hole. 61% of its orbital is on one O, with 25% in all on three more O nearby. The first O's 3 bonds to W, of 1.96 to 2.17 Å, lengthen by between 0.06 and 0.13 Å.", "Formation energy, not settled: 0.03 eV with the Fermi level in mid-gap (1.15 eV at the valence-band top and −2.56 eV at the conduction-band bottom), under the conditions of growth that favour the defect most, with a chemical potential, counted from the element at 0 K, of −3.63 eV for Rb, in equilibrium with O₂ gas at 1000 K and 1 bar, solid WO₃ from the Materials Project and solid La₂W₃O₁₂ from the Materials Project. Under the conditions that favour it least, it costs 2.13 eV more. Where the energy is below zero, the defect would form until it had moved the Fermi level.", "At a charge of 0 the defect can capture an electron from the conduction-band bottom, which frees 4.09 eV. Its luminescence isn't settled, since its levels aren't, so these numbers are only for information. The atoms then move, by 3.1 amu^½ Å in mass-weighted distance, and give 1.10 eV to phonons, so the emission peaks at 3.00 eV. Of that relaxation, 0.31 eV is the correction for the cell's size, mostly for the ions' polarisation beyond it. The motion and its forces are only those within the cell. By the forces that set off that motion, the phonons' mean energy is 59 meV, and so the Huang–Rhys factor is 19. That makes the band 0.60 eV wide at half its height in the cold, and 0.66 eV at 300 K. The two states' parabolas cross 2.1 eV up, which is the classical barrier to capture without light. Any error in HSE06's gap passes into these energies.", "At a charge of +1 at least one starting structure didn't settle, or rearranged the whole cell, and is left out.", "Another form of this crystal is 2 meV per atom lower, so this one may be unstable to a distortion that this supercell can't hold."], "on_the_method": {"known_error": "This sort of defect wasn't checked systematically, but donors' levels deeper than 0.1 eV were 0.4 eV from measured ones on average, and anion vacancies' 0.6 eV; formation energies were 0.5 eV off for Schottky and Frenkel pairs, nearly all in halides, and a like calculation of neutral oxygen vacancies was 0.8 eV off."}}, "run_times": {"this_property": ["Our DFT code, r²SCAN single point (24 atoms, 3×3×3 k-mesh): 12 s on 4 vCPUs (Intel Xeon 6975P-C).", "Our DFT code, HSE06 single point with band energies (24 atoms, 16 k-points, bands at 4 k-points): 57 s on 16 vCPUs (AMD EPYC).", "Our DFT code, r²SCAN single point with band energies (24 atoms, 60 k-points, bands at 4 k-points): 9 s on 16 vCPUs (Intel Xeon).", "Our DFT code, r²SCAN DFPT Γ-point phonons, permittivity and Born charges with their ground state (24 atoms, 3×3×3 k-mesh, further k-points of its own for the field's response): 6 s on one H100 GPU.", "pydefect, finite-size charge corrections, 15 runs: 2 to 4 s each on 4 vCPUs, summing to 44 s.", "Its runs, timed or not, include those on the perfect crystal, and any on an element, but not those behind its hull of competing phases."]}}